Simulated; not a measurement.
{"formula": "Y5SnBi4", "space_group": "I4/m", "property": "Bader charges", "method": {"name": "r²SCAN+rVV10, with Bader's analysis of the density", "program": "our DFT code", "known_error": "In our tests on over 100 crystals, our DFT code's and VASP's mean charges of an element differed by 0.01 e in the median, and by about 0.3 e at most, in perchlorates, where our DFT code's match a calculation with all the electrons."}, "notes": ["A Bader charge is not an oxidation state: in a salt it's usually smaller, and in an alloy it also counts how the atoms share the space.", "Our own script averages the atoms' charges, and gives any maximum of the density on a bond between two like atoms of a non-metal or metalloid to those atoms.", "Electrons between the atoms, as in an electride, count as an atom's unless the density has a maximum there.", "The values leave out spin–orbit coupling."], "structure": {"cell": {"a": 9.922, "c": 6.272}, "sites": [["Y", "2a", 0, 0, 0], ["Y", "8h", 0.2038, 0.4005, 0], ["Sn", "2b", 0, 0, 0.5], ["Bi", "8h", 0.0982, 0.6993, 0]], "relaxed_in": "r²SCAN+rVV10", "starting_structure": "a calculated one from the Alexandria database"}, "values": {"mean_charges_e": {"Y": 1.68, "Sn": -1.81, "Bi": -1.65}, "mean_basin_volumes_Å3": {"Y": 17.5, "Sn": 43.7, "Bi": 44.3}}, "ground_state": {"method": "r²SCAN+rVV10", "program": "our DFT code", "energy_above_hull_meV_per_atom": 47, "magnetic_order": "none"}, "notes_on_the_results": {"notes": ["The remaining notes are on the crystal's structure and ground state.", "Spin–orbit coupling takes the ground state's density of states at the Fermi level from 0.30 to 0.24 per eV per atom."]}, "run_times": {"this_property": ["Our DFT code, r²SCAN+rVV10 single point with Bader charges (10 atoms, 320 k-points): 13 s on 16 vCPUs (AMD EPYC)."]}}